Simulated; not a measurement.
{"formula": "TiGa2", "space_group": "I4_1/amd", "property": "electric field gradients and quadrupole couplings", "method": {"name": "r²SCAN", "program": "dft", "known_error": "In our tests on 74 crystals, 83 quadrupole couplings of various elements lay typically 10% from the measured ones, and within 25% four times in five, though small ones can be far off."}, "notes": ["The gradients are for atoms at rest. Vzz is the tensor's principal value of largest size. A coupling is the size of eQVzz/h, for the isotope's tabulated quadrupole moment Q (Stone, IAEA, INDC(NDS)-0833, 2021). A site's number counts its element's sites in the structure's order."], "caution": "Some of these results are doubtful; see the notes after them.", "values": {"sites": {"Ti": {"Vzz_1e21_V_per_m2": -1.25, "asymmetry": 0.73, "isotope": "49Ti", "quadrupole_coupling_size_MHz": 7.49, "highest_NQR_line_MHz": 1.51}, "Ga1": {"Vzz_1e21_V_per_m2": 9.33, "asymmetry": 0.36, "Vzz_axis": "at right angles to c", "isotope": "69Ga", "quadrupole_coupling_size_MHz": 38.6, "highest_NQR_line_MHz": 19.7}, "Ga2": {"Vzz_1e21_V_per_m2": 6.44, "asymmetry": 0.88, "Vzz_axis": "along c", "isotope": "69Ga", "quadrupole_coupling_size_MHz": 26.6, "highest_NQR_line_MHz": 14.9}}}, "structure": {"origin_choice": 2, "cell": {"a": 3.904, "c": 24.231}, "sites": [["Ti", "8e", 0, 0.25, 0.299], ["Ga", "8e", 0, 0.25, 0.1245], ["Ga", "8e", 0, 0.25, 0.7865]], "relaxed_in": "r²SCAN", "starting_structure": "a calculated one from the Materials Project"}, "ground_state": {"method": "r²SCAN", "program": "dft", "energy_above_hull_meV_per_atom": 0, "magnetic_order": "none"}, "notes_on_the_results": {"notes": ["By Löwdin's projections, Ga1's p orbital along the axis of Vzz holds 0.60 electrons, and the two across it 0.80 each on average; Ga2's p orbital along the axis of Vzz holds 0.68 electrons, and the two across it 0.84 each on average. These counts move charge from anions to cations, so they compare only between sites with like neighbours, and to about 0.03 electron. In our tests such counts followed large changes of a gradient, but not always those of about 10%.", "At Ti, a coarser mesh of k-points may change the gradient by up to a quarter, or by 0.04 × 10²¹ V/m² where it is small.", "Where the asymmetry is near 1, Vzz's sign and axis say little."]}, "run_times": {"this_property": ["r²SCAN single point with electric field gradients (12 atoms, 1,024 k-points): 10 s on 16 vCPUs (AMD EPYC).", "r²SCAN single point with electric field gradients (12 atoms, 484 k-points): 11 s on 4 vCPUs (AMD EPYC).", "r²SCAN single point (12 atoms, 484 k-points): 29 s on 4 vCPUs (AMD EPYC).", "Together these used 5.3 vCPU-minutes."]}}